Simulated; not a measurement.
{"formula": "Tl3Sr2US6", "space_group": "C2/m", "property": "band gap", "method": {"name": "HSE06, without phonons or spin–orbit coupling", "program": "dft", "known_error": "We have no test on such magnets, and in our tests on four magnetic dioxides of actinides HSE06 missed the measured gap by 0.3 eV on average."}, "notes": ["Whether the gap is direct is judged in the zone of the magnetic cell, which is twice as large as the crystal's primitive cell and folds its bands.", "Spin–orbit coupling, which is left out, splits a partly filled f shell, and may change this gap markedly.", "The remaining notes are on the crystal's structure and ground state.", "A partly filled 5f shell has several states in r²SCAN, and a calculation can end in one that is up to 0.1 eV per atom above the lowest, with another gap and another ranking of the magnetic orders.", "The ground state's moments on uranium are the spins alone, without the orbital moments that spin–orbit coupling brings. The real moments on uranium, and their order, may be quite different, or they may vanish.", "r²SCAN puts the filled 5f levels of uranium too high and the empty ones too low, so the real gap may be much wider than r²SCAN's.", "r²SCAN+rVV10 can choose the wrong magnetic order, or give one to a crystal that really has none."], "structure": {"cell": {"a": 7.284, "b": 12.533, "c": 7.678, "beta": 107.97}, "sites": [["Tl", "2a", 0, 0, 0], ["Tl", "4g", 0, 0.331, 0], ["Sr", "4h", 0, 0.1659, 0.5], ["U", "2d", 0, 0.5, 0.5], ["S", "4i", 0.2738, 0, 0.7157], ["S", "8j", 0.2168, 0.3516, 0.7041]], "relaxed_in": "r²SCAN+rVV10", "starting_structure": "a calculated one from the Alexandria database"}, "values": {"band_gap_eV": 2.3, "gap_type": "indirect", "least_direct_gap_eV": 2.46, "band_gap_with_spin_orbit_eV": null}, "ground_state": {"method": "r²SCAN+rVV10", "program": "dft", "energy_above_hull_meV_per_atom": 0, "band_gap_eV": 1.44, "band_gap_with_spin_orbit_eV": 1.22, "magnetic_order": "antiferromagnetic"}, "notes_on_the_results": {"notes": ["HSE06 with spin–orbit coupling isn't set up here for magnets. The change that the coupling makes in r²SCAN+rVV10 would leave a gap of 2.08 eV, but what it does to this partly filled shell there needn't hold in HSE06."]}, "run_times": {"this_property": ["HSE06 single point with band energies, 2 runs (24 atoms, 12 k-points, bands at 5 k-points, spin-polarised): 8.1 to 10 min each on 32 vCPUs (Intel Xeon).", "PBEsol+U single point, 2 runs (24 atoms, 4 k-points, spin-polarised): 20 to 31 s each on 4 vCPUs (Intel Xeon).", "PBEsol+U search for the lowest filling of the orbitals (24 atoms, 4 k-points, spin-polarised, light settings): 20 s on 4 vCPUs (Intel Xeon).", "Together these used 9.8 vCPU-hours."]}}